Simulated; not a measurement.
{"formula": "ZnAlPS", "space_group": "R3m", "property": "vacancy", "of": {"defect": "Zn vacancy", "charge": 0}, "method": {"name": "r²SCAN supercell, relaxed in a fixed cell", "program": "dft", "known_error": "In 25 pure metals the vacancy's energy was 0.3 eV from the measured one on average and up to 1.1 eV off, and five vacancies other than O's in compounds with a gap were 0.2 to 1.1 eV too low; no alloy or metallic compound was checked, and of magnetic compounds only two oxides, whose O vacancies were 0.3 and 0.9 eV too high."}, "notes": ["It is in a supercell of 64 atoms that repeats every 10.9 Å.", "In the compound the chemical potential of Zn is at most its element's, and wherever it is lower, the vacancy costs less by as much.", "This functional tends to spread holes that may really be localised, with a distortion and a deep level, and no starting structure was made to localise a single one.", "Only the neutral defect was calculated, though in a crystal with a gap a charged one may cost less.", "The remaining notes are on the crystal's structure and ground state.", "The gap in r²SCAN is typically 20 to 30% too narrow, by our tests."], "structure": {"cell": {"a": 3.847, "c": 18.768}, "sites": [["Zn", "3a", 0, 0, 0], ["Al", "3a", 0, 0, 0.4977], ["P", "3a", 0, 0, 0.1243], ["S", "3a", 0, 0, 0.6207]], "relaxed_in": "r²SCAN", "starting_structure": "a calculated one, made by putting other elements into a structure from the Materials Project or the Crystallography Open Database and relaxing it with the learned potential PET-OMat"}, "values": {"formation_energy_with_its_atom_put_in_its_element_eV": 3.62, "the_same_with_no_atom_moved_eV": 3.93, "element_as": "hcp Zn (space group P6_3/mmc)", "change_of_net_moment_muB": null}, "ground_state": {"method": "r²SCAN", "program": "dft", "energy_above_hull_meV_per_atom": 0, "magnetic_order": "none"}, "notes_on_the_results": {"notes": ["Relaxing moves the nearest atoms: 1 P by 0.20 Å outwards; 3 S by 0.05 Å inwards.", "It has a moment of 1.07 μB. This cell's electrons don't divide between the spins in whole numbers, as a lone defect's would, so its moment is unsure. The crystal's gap in r²SCAN is 2.56 eV, and the vacancy leaves 1.0 empty states in it, about 0.8 eV above the valence band, and 1.0 holes in the valence band or near it. Electrons or holes crowd the band of so small a cell, and an estimate of that, 0.15 eV, has been taken off the energy. Even so, the vacancy's energy can lie 0.5 eV from a lone one's.", "A learned potential (PET-OMat) gave DFT its first guess, and found no other low minimum by pushing the atoms around this vacancy. Two further starting structures for DFT had a new bond between two of the vacancy's anions. Those gave no clearly lower form. Also relaxed: the same site from a starting structure with bonded anions, 0.93 eV higher (its largest move is S's 1.25 Å and its shortest new contact is P–S at 2.23 Å); the same site from a starting structure with bonded anions, 1.47 eV higher (its largest move is S's 0.87 Å and its shortest new contact is S–S at 2.14 Å)."]}, "run_times": {"this_property": ["The learned potential PET-OMat, relaxations of a supercell with a vacancy (63 atoms, 1 defect position): 28 s on 16 vCPUs (Intel Xeon).", "r²SCAN relaxation in a fixed cell, 5 runs (4 k-points): from 17 s (63 atoms, 5 steps) to 23 s (64 atoms, 5 steps) on 16 vCPUs (AMD EPYC), summing to 1.7 min.", "r²SCAN single point, 5 runs: from 6 s (4 atoms, 64 k-points) to 51 s (63 atoms, 4 k-points, spin-polarised) on 4 vCPUs (AMD EPYC), summing to 2.4 min.", "r²SCAN single point, 5 runs (63 atoms, spin-polarised): from 16 s (4 k-points) to 42 s (3×3×3 k-mesh) on 16 vCPUs (AMD EPYC), summing to 1.9 min.", "Together these used 74 vCPU-minutes.", "Its runs, timed or not, include those on the perfect crystal, but not any shared ones behind its element's energy."]}}